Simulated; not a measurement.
{"formula": "CuGaS2", "space_group": "I-42d", "property": "point defect", "of": {"defect": "interstitial H"}, "method": {"name": "DD-RSH-CAM supercell at one k-point, with the atoms held where r²SCAN left them after a search in PBEsol, and corrected for its size", "program": "VASP 6.6.1, with our DFT code for the band gap and the permittivities, and pydefect 0.10.1 for the correction", "known_error": "Hydrogen's levels were 0.13 eV from measured ones on average in eight semiconductors."}, "notes": ["Charges from +1 to −1 were calculated, in a supercell of 48 atoms whose images lie 9.9 Å apart. There, at one mean-value k-point, away from Γ, VASP relaxed eleven defect structures with PBEsol, and then, with r²SCAN, the best at each charge that the defect held. A relaxation stops, often at its first step in the second functional, once it is predicted to gain under 4 meV more in the first or 8 meV in the second, and that gain is counted. One that runs out of steps may have up to 50 meV left. The size correction (after Kumagai and Oba) uses a static permittivity of 9.5 to 10.2 by axis.", "Only its likeliest places were calculated, so a lower one may have been missed. Only the nearest neighbours are listed, so longer bonds may be left out.", "The remaining notes are on the crystal's structure and ground state.", "r²SCAN puts Cu's and Ag's filled d levels too high, so such a compound's gap is typically 0.6 to 1.1 eV too narrow, and can close."], "values": {"host_band_gap_eV": 2.76, "stable_charges": [1, -1], "transition_levels": [{"charges": "+1/-1", "above_valence_band_eV": 1.76, "below_conduction_band_eV": 1.0}]}, "structure": {"cell": {"a": 5.319, "c": 10.511}, "sites": [["Cu", "4a", 0, 0, 0], ["Ga", "4b", 0, 0, 0.5], ["S", "8d", 0.25, 0.25, 0.125]], "relaxed_in": "r²SCAN", "starting_structure": "a measured one from the Crystallography Open Database"}, "ground_state": {"method": "r²SCAN", "program": "our DFT code", "energy_above_hull_meV_per_atom": 0, "magnetic_order": "none"}, "notes_on_the_results": {"notes": ["VASP then ran DD-RSH-CAM on three of the defect's structures and on the perfect cell, with the atoms held. Those are the states that were stable in r²SCAN or might become so, and the hybrid hasn't tested any other charge. The valence-band top is the perfect cell's highest level, moved by r²SCAN's step from its k-point to the true top, and the gap of 2.8 eV is DD-RSH-CAM's by our DFT code. DD-RSH-CAM's share of exact exchange falls from 100% at short range to 14% at long range, which is the inverse of the crystal's electronic permittivity, and is half way between at 0.4 Å. In our tests DD-RSH-CAM gives Cu₂O its measured gap, but makes those of CuCl, CuBr and CuI 0.5 to 0.8 eV too wide.", "As the Fermi level rises through the gap, the defect's charge goes from +1 to −1. (+1/−1) lies 1.76 eV above the valence-band top and 1.00 eV below the conduction-band bottom. It takes more than one electron at once (negative U), and there the charge 0 lies 0.30 eV higher.", "Counting from the valence-band top, the study from r²SCAN's energies, in HSE06's gap of 2.1 eV, has (+1/−1) at 1.27 eV. That puts (+1/−1) 0.88 eV below HSE06's conduction-band bottom.", "At a charge of +1, it has 1 S at 1.39 Å. At a charge of −1, it has 2 Ga at 1.74 Å."]}, "run_times": {"this_property": ["Our DFT code, r²SCAN DFPT permittivity and Born charges with their ground state (8 atoms, 147 k-points, 147-point k-mesh for the density and further k-points of its own for the field's response): 19 s on 16 vCPUs (AMD EPYC).", "Our DFT code, RPA@r²SCAN dielectric matrix at one q-point with its ground state (8 atoms, 4 k-points, 1,334 empty bands, 150 eV screening cutoff): 16 s on 16 vCPUs (AMD EPYC).", "Our DFT code, DD-RSH-CAM single point (8 atoms, 5×5×5 k-mesh): 39 s on 16 vCPUs (AMD EPYC).", "Our DFT code, r²SCAN single point (8 atoms, 75 k-points): 6 s on 4 vCPUs (AMD EPYC).", "Our DFT code, HSE06 single point (8 atoms, 5×5×5 k-mesh): 29 s on 16 vCPUs (AMD EPYC).", "Our DFT code, r²SCAN single point with band energies (8 atoms, 147 k-points, bands at 4 k-points): 5 s on 4 vCPUs (AMD EPYC).", "Our DFT code, r²SCAN DFPT Γ-point phonons, permittivity and Born charges with their ground state (8 atoms, 147 k-points, 147-point k-mesh for the density and further k-points of its own for the field's response): 31 s on 16 vCPUs (AMD EPYC).", "pydefect, finite-size charge corrections, 16 runs: 2 to 3 s each on 4 vCPUs, summing to 34 s.", "Its runs, timed or not, include those on the perfect crystal, and the semilocal search for the defect's structures."]}}